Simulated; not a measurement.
{"formula": "CrH", "space_group": "P6_3/mmc", "property": "the elastic constants, and the bulk, shear and Young's moduli", "method": {"name": "small strains, starting from the crystal as relaxed in r²SCAN+rVV10", "program": "our DFT code", "run_in": "r²SCAN+rVV10", "as_run": ["The moduli are worked out from a single magnetic domain's constants, which have less symmetry than the printed average.", "Our DFT code strained the relaxed crystal, in r²SCAN+rVV10."], "in_general": "The cell is strained slightly along each independent direction, its atoms are relaxed, and the elastic constants are read from the stresses, in the ground state's own method and magnetic order. The moduli are Hill's means for a dense polycrystal at 0 K. They say how a perfect crystal gives at first, and nothing of when it yields or breaks. Our DFT code, VASP or ABINIT gives the forces and stresses, and our own scripts fit the constants to them. Outside our DFT code they also relax the atoms, and they correct VASP's stress for its cutoff."}, "notes": ["Our DFT code strained the relaxed crystal, in r²SCAN+rVV10."], "structure": {"cell": {"a": 2.799, "c": 4.514}, "sites": [["Cr", "2c", "1/3", "2/3", 0.25], ["H", "2a", 0, 0, 0]], "relaxed_in": "r²SCAN+rVV10", "starting_structure": "a calculated one from the Alexandria database"}, "values": {"bulk_modulus_in_GPa": 92, "shear_modulus_in_GPa": 97, "Young's_modulus_in_GPa": 216}, "notes_on_the_results": {"notes": ["Elastic constants in GPa (atoms relaxed under strains of about 2%, x along a and y in the plane of a and b, averaged over magnetic domains): C₁₁ = 221, C₁₂ = 10.4, C₁₃ = 40.3, C₃₃ = 207, C₄₄ = 115.", "A polycrystal, by Hill's mean: bulk modulus 92.2 GPa, shear modulus 97.4 GPa, Young's modulus 216 GPa, Poisson's ratio 0.11. The moduli are worked out from a single magnetic domain's constants, which have less symmetry than the printed average."]}, "run_times": {"this_calculation": ["Our DFT code, r²SCAN+rVV10 relaxation in a fixed cell for the elastic constants, 7 runs (8 atoms, 5,040 k-points, spin-polarised): from 27 s (1 step) to 3.1 min (3 steps) on 16 vCPUs (AMD EPYC), summing to 11 min."]}}